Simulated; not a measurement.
{"formula": "Cs2Ti6O13", "space_group": "C2/m", "property": "electric field gradients and quadrupole couplings", "method": {"name": "r²SCAN", "program": "dft", "known_error": "In our tests on 74 crystals, 83 quadrupole couplings of various elements lay typically 10% from the measured ones, and within 25% four times in five, though small ones can be far off."}, "notes": ["The gradients are for atoms at rest. Vzz is the tensor's principal value of largest size. A coupling is the size of eQVzz/h, for the isotope's tabulated quadrupole moment Q (Stone, IAEA, INDC(NDS)-0833, 2021). A site's number counts its element's sites in the structure's order.", "The remaining notes are on the crystal's structure and ground state.", "The gap in r²SCAN is typically 20 to 30% too narrow, by our tests."], "caution": "Some of these results are doubtful; see the notes after them.", "values": {"sites": {"Cs": {"Vzz_1e21_V_per_m2": 12.8, "asymmetry": 0.7, "isotope": "133Cs", "quadrupole_coupling_size_MHz": 1.06, "highest_NQR_line_MHz": 0.216}, "Ti1": {"Vzz_1e21_V_per_m2": 2.61, "asymmetry": 0.87, "Vzz_axis": "at 21° to its shortest bond (to O)", "isotope": "49Ti", "quadrupole_coupling_size_MHz": 15.6, "highest_NQR_line_MHz": 3.07}, "Ti2": {"Vzz_1e21_V_per_m2": -5.8, "asymmetry": 0.49, "Vzz_axis": "at 22° to its shortest bond (to O)", "isotope": "49Ti", "quadrupole_coupling_size_MHz": 34.6, "highest_NQR_line_MHz": 7.23}, "Ti3": {"Vzz_1e21_V_per_m2": -2.38, "asymmetry": 0.72, "Vzz_axis": "at 31° to its shortest bond (to O)", "isotope": "49Ti", "quadrupole_coupling_size_MHz": 14.2, "highest_NQR_line_MHz": 2.87}, "O1": {"Vzz_1e21_V_per_m2": 1.48, "asymmetry": 0.83, "isotope": "17O", "quadrupole_coupling_size_MHz": 0.916, "highest_NQR_line_MHz": 0.249}, "O2": {"Vzz_1e21_V_per_m2": 1.55, "asymmetry": 0.52, "isotope": "17O", "quadrupole_coupling_size_MHz": 0.961, "highest_NQR_line_MHz": 0.275}, "O3": {"Vzz_1e21_V_per_m2": 1.71, "asymmetry": 1.0, "isotope": "17O", "quadrupole_coupling_size_MHz": 1.06, "highest_NQR_line_MHz": 0.281}, "O4": {"Vzz_1e21_V_per_m2": 1.47, "asymmetry": 0.5, "isotope": "17O", "quadrupole_coupling_size_MHz": 0.911, "highest_NQR_line_MHz": 0.262}, "O5": {"Vzz_1e21_V_per_m2": 2.01, "asymmetry": 0.95, "isotope": "17O", "quadrupole_coupling_size_MHz": 1.24, "highest_NQR_line_MHz": 0.332}, "O6": {"Vzz_1e21_V_per_m2": 2.49, "asymmetry": 0.3, "isotope": "17O", "quadrupole_coupling_size_MHz": 1.54, "highest_NQR_line_MHz": 0.454}, "O7": {"Vzz_1e21_V_per_m2": -4.19, "asymmetry": 0.47, "isotope": "17O", "quadrupole_coupling_size_MHz": 2.6, "highest_NQR_line_MHz": 0.749}}}, "structure": {"cell": {"a": 16.5, "b": 3.837, "c": 9.125, "beta": 101.89}, "sites": [["Cs", "4i", 0.4577, 0, 0.266], ["Ti", "4i", 0.1142, 0, 0.092], ["Ti", "4i", 0.1786, 0, 0.4363], ["Ti", "4i", 0.2362, 0, 0.7851], ["O", "2a", 0, 0, 0], ["O", "4i", 0.0883, 0, 0.2854], ["O", "4i", 0.1455, 0, 0.6129], ["O", "4i", 0.1723, 0, 0.9168], ["O", "4i", 0.2373, 0, 0.2354], ["O", "4i", 0.2963, 0, 0.5722], ["O", "4i", 0.3589, 0, 0.8956]], "relaxed_in": "r²SCAN", "starting_structure": "a guess, made by putting other elements into another crystal's structure, and relaxing or resizing it with learned potentials"}, "ground_state": {"method": "r²SCAN", "program": "dft", "energy_above_hull_meV_per_atom": 3, "magnetic_order": "none"}, "notes_on_the_results": {"notes": ["Where the asymmetry is near 1, Vzz's sign and axis say little."]}, "run_times": {"this_property": ["r²SCAN single point with electric field gradients (21 atoms, 150 k-points): 11 s on 16 vCPUs (Intel Xeon)."]}}